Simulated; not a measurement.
{"series": "infrared bands: on α-cristobalite SiO₂(101) with 4.9 single silanols per nm²: Hf(MeCp)₂Me(OMe) binds at O–H and loses L as HL", "what_changes": "which ligand L reacts", "about": "These values are gathered from the members' own records, and the series may have further members that aren't given here. A pair of members is compared in the methods that have both. The methods disagree on it if two put it in opposite orders, each by more than any stated margin, and it's otherwise too close to tell if one is within that margin. Signs are counted likewise. A percentage is null where the mean size is within the margin. Agreement between methods doesn't show that they're right.", "quantities": [{"quantity": "the harmonic wavenumber of the mean O–H stretch of hydrogen-bonded OH on A, after the step, in cm⁻¹", "methods_and_checks": ["Plane-wave PAW DFT on slabs in VASP 6.6.1, with each method's force constants at its own minimum, for the atoms around the named group alone. In the quantity's name, M stands for an added group's central atom, A for one of the face's own atoms other than C, N, O or a chalcogen, and Hal for a halogen. A mean is over r²SCAN+rVV10's modes of that motion, by our code's assignment, whatever their phase or intensity, so neither it nor a highest mode need be where a member's band peaks. The other methods' modes are matched to those. Anharmonicity, which these values lack, lowers a stretch of H by about 4%, or more if it's hydrogen-bonded. Against 27 measured bands of groups on oxides and nitrides, mostly as powders or films, r²SCAN+rVV10's wavenumbers (with anharmonicity for stretches of H, and otherwise harmonic) are a median 1.5% off, or 27 cm⁻¹, with 11 too high. 25 are within 6%, and the worst is 9% off. Of 24 differences of 20 cm⁻¹ or more between like bands, 19 have the right sign, and their median error is 60%. 2 more measured bands couldn't be matched with a calculated one. 1 hadn't finished, and couldn't turn the verdict. That missed our marks, which were a median of 2.5%, nine in ten within 6%, four signs in five, and differences to 50%."], "members": [{"member": "Me", "note": "Here it's the mean O–H stretch of hydrogen-bonded OH on Si.", "r²SCAN+rVV10": 3490.0, "rev-vdW-DF2": 3343.0, "PBEsol": 3199.0}, {"member": "MeCp", "note": "Here it's the mean O–H stretch of hydrogen-bonded OH on Si.", "r²SCAN+rVV10": 3255.0, "rev-vdW-DF2": 3128.0, "PBEsol": 2976.0}, {"member": "OMe", "note": "Here it's the mean O–H stretch of hydrogen-bonded OH on Si.", "r²SCAN+rVV10": 3594.0, "rev-vdW-DF2": 3469.0, "PBEsol": 3371.0}], "agreement": {"margin": 10.0, "all methods": {"on_each_member's_sign": {"agree": 3, "disagree": 0}, "on_each_pair's_order": {"agree": 3, "disagree": 0}}, "rev-vdW-DF2 against r²SCAN+rVV10": {"on_each_member's_sign": {"agree": 3, "disagree": 0}, "on_each_pair's_order": {"agree": 3, "disagree": 0}, "mean_difference": -133.0, "mean_absolute_difference_as_percent_of_the_mean_size": 3.9, "mean_absolute_difference_in_changes_between_members_as_percent_of_their_mean_size": 6.5}, "PBEsol against r²SCAN+rVV10": {"on_each_member's_sign": {"agree": 3, "disagree": 0}, "on_each_pair's_order": {"agree": 3, "disagree": 0}, "mean_difference": -264.0, "mean_absolute_difference_as_percent_of_the_mean_size": 7.7, "mean_absolute_difference_in_changes_between_members_as_percent_of_their_mean_size": 20.1}}}, {"quantity": "the harmonic wavenumber of the mean C–H stretch of CH on two C and M, after the step, in cm⁻¹", "methods_and_checks": ["Plane-wave PAW DFT on slabs in VASP 6.6.1, with each method's force constants at its own minimum, for the atoms around the named group alone. In the quantity's name, M stands for an added group's central atom, A for one of the face's own atoms other than C, N, O or a chalcogen, and Hal for a halogen. A mean is over r²SCAN+rVV10's modes of that motion, by our code's assignment, whatever their phase or intensity, so neither it nor a highest mode need be where a member's band peaks. The other methods' modes are matched to those. Anharmonicity, which these values lack, lowers a stretch of H by about 4%, or more if it's hydrogen-bonded. Against 27 measured bands of groups on oxides and nitrides, mostly as powders or films, r²SCAN+rVV10's wavenumbers (with anharmonicity for stretches of H, and otherwise harmonic) are a median 1.5% off, or 27 cm⁻¹, with 11 too high. 25 are within 6%, and the worst is 9% off. Of 24 differences of 20 cm⁻¹ or more between like bands, 19 have the right sign, and their median error is 60%. 2 more measured bands couldn't be matched with a calculated one. 1 hadn't finished, and couldn't turn the verdict. That missed our marks, which were a median of 2.5%, nine in ten within 6%, four signs in five, and differences to 50%."], "members": [{"member": "Me", "note": "Here it's the mean C–H stretch of CH on two C and Hf.", "r²SCAN+rVV10": 3220.0, "rev-vdW-DF2": 3139.0, "PBEsol": 3139.0}, {"member": "MeCp", "note": "Here it's the mean C–H stretch of CH on two C and Hf.", "r²SCAN+rVV10": 3208.0, "rev-vdW-DF2": 3127.0, "PBEsol": 3134.0}, {"member": "OMe", "note": "Here it's the mean C–H stretch of CH on two C and Hf.", "r²SCAN+rVV10": 3218.0, "rev-vdW-DF2": 3136.0, "PBEsol": 3143.0}], "agreement": {"margin": 10.0, "all methods": {"on_each_member's_sign": {"agree": 3, "disagree": 0}, "on_each_pair's_order": {"agree": 0, "disagree": 0, "too_close_to_tell": 3}}, "rev-vdW-DF2 against r²SCAN+rVV10": {"on_each_member's_sign": {"agree": 3, "disagree": 0}, "on_each_pair's_order": {"agree": 1, "disagree": 0, "too_close_to_tell": 2}, "mean_difference": -81.3, "mean_absolute_difference_as_percent_of_the_mean_size": 2.5, "mean_absolute_difference_in_changes_between_members_as_percent_of_their_mean_size": null}, "PBEsol against r²SCAN+rVV10": {"on_each_member's_sign": {"agree": 3, "disagree": 0}, "on_each_pair's_order": {"agree": 0, "disagree": 0, "too_close_to_tell": 3}, "mean_difference": -76.7, "mean_absolute_difference_as_percent_of_the_mean_size": 2.4, "mean_absolute_difference_in_changes_between_members_as_percent_of_their_mean_size": null}}}, {"quantity": "the harmonic wavenumber of the mean C–H stretch of CH₃ on C, after the step, in cm⁻¹", "methods_and_checks": ["Plane-wave PAW DFT on slabs in VASP 6.6.1, with each method's force constants at its own minimum, for the atoms around the named group alone. In the quantity's name, M stands for an added group's central atom, A for one of the face's own atoms other than C, N, O or a chalcogen, and Hal for a halogen. A mean is over r²SCAN+rVV10's modes of that motion, by our code's assignment, whatever their phase or intensity, so neither it nor a highest mode need be where a member's band peaks. The other methods' modes are matched to those. Anharmonicity, which these values lack, lowers a stretch of H by about 4%, or more if it's hydrogen-bonded. Against 27 measured bands of groups on oxides and nitrides, mostly as powders or films, r²SCAN+rVV10's wavenumbers (with anharmonicity for stretches of H, and otherwise harmonic) are a median 1.5% off, or 27 cm⁻¹, with 11 too high. 25 are within 6%, and the worst is 9% off. Of 24 differences of 20 cm⁻¹ or more between like bands, 19 have the right sign, and their median error is 60%. 2 more measured bands couldn't be matched with a calculated one. 1 hadn't finished, and couldn't turn the verdict. That missed our marks, which were a median of 2.5%, nine in ten within 6%, four signs in five, and differences to 50%."], "members": [{"member": "Me", "r²SCAN+rVV10": 3080.0, "rev-vdW-DF2": 2997.0, "PBEsol": 3008.0}, {"member": "MeCp", "r²SCAN+rVV10": 3064.0, "rev-vdW-DF2": 2980.0, "PBEsol": 2998.0}, {"member": "OMe", "r²SCAN+rVV10": 3068.0, "rev-vdW-DF2": 2986.0, "PBEsol": 3001.0}], "agreement": {"margin": 10.0, "all methods": {"on_each_member's_sign": {"agree": 3, "disagree": 0}, "on_each_pair's_order": {"agree": 0, "disagree": 0, "too_close_to_tell": 3}}, "rev-vdW-DF2 against r²SCAN+rVV10": {"on_each_member's_sign": {"agree": 3, "disagree": 0}, "on_each_pair's_order": {"agree": 2, "disagree": 0, "too_close_to_tell": 1}, "mean_difference": -83.0, "mean_absolute_difference_as_percent_of_the_mean_size": 2.7, "mean_absolute_difference_in_changes_between_members_as_percent_of_their_mean_size": 12.5}, "PBEsol against r²SCAN+rVV10": {"on_each_member's_sign": {"agree": 3, "disagree": 0}, "on_each_pair's_order": {"agree": 0, "disagree": 0, "too_close_to_tell": 3}, "mean_difference": -68.3, "mean_absolute_difference_as_percent_of_the_mean_size": 2.2, "mean_absolute_difference_in_changes_between_members_as_percent_of_their_mean_size": 37.5}}}, {"quantity": "the harmonic wavenumber of the mean C–H stretch of CH₃ on O, after the step, in cm⁻¹", "methods_and_checks": ["Plane-wave PAW DFT on slabs in VASP 6.6.1, with each method's force constants at its own minimum, for the atoms around the named group alone. In the quantity's name, M stands for an added group's central atom, A for one of the face's own atoms other than C, N, O or a chalcogen, and Hal for a halogen. A mean is over r²SCAN+rVV10's modes of that motion, by our code's assignment, whatever their phase or intensity, so neither it nor a highest mode need be where a member's band peaks. The other methods' modes are matched to those. Anharmonicity, which these values lack, lowers a stretch of H by about 4%, or more if it's hydrogen-bonded. Against 27 measured bands of groups on oxides and nitrides, mostly as powders or films, r²SCAN+rVV10's wavenumbers (with anharmonicity for stretches of H, and otherwise harmonic) are a median 1.5% off, or 27 cm⁻¹, with 11 too high. 25 are within 6%, and the worst is 9% off. Of 24 differences of 20 cm⁻¹ or more between like bands, 19 have the right sign, and their median error is 60%. 2 more measured bands couldn't be matched with a calculated one. 1 hadn't finished, and couldn't turn the verdict. That missed our marks, which were a median of 2.5%, nine in ten within 6%, four signs in five, and differences to 50%."], "members": [{"member": "Me", "r²SCAN+rVV10": 3031.0, "rev-vdW-DF2": 2950.0, "PBEsol": 2974.0}, {"member": "MeCp", "r²SCAN+rVV10": 3040.0, "rev-vdW-DF2": 2959.0, "PBEsol": 2971.0}], "agreement": {"margin": 10.0, "all methods": {"on_each_member's_sign": {"agree": 2, "disagree": 0}, "on_each_pair's_order": {"agree": 0, "disagree": 0, "too_close_to_tell": 1}}, "rev-vdW-DF2 against r²SCAN+rVV10": {"on_each_member's_sign": {"agree": 2, "disagree": 0}, "on_each_pair's_order": {"agree": 0, "disagree": 0, "too_close_to_tell": 1}, "mean_difference": -81.0, "mean_absolute_difference_as_percent_of_the_mean_size": 2.7, "mean_absolute_difference_in_changes_between_members_as_percent_of_their_mean_size": null}, "PBEsol against r²SCAN+rVV10": {"on_each_member's_sign": {"agree": 2, "disagree": 0}, "on_each_pair's_order": {"agree": 0, "disagree": 0, "too_close_to_tell": 1}, "mean_difference": -63.0, "mean_absolute_difference_as_percent_of_the_mean_size": 2.1, "mean_absolute_difference_in_changes_between_members_as_percent_of_their_mean_size": null}}}, {"quantity": "the harmonic wavenumber of the mean umbrella of CH₃ on O, after the step, in cm⁻¹", "methods_and_checks": ["Plane-wave PAW DFT on slabs in VASP 6.6.1, with each method's force constants at its own minimum, for the atoms around the named group alone. In the quantity's name, M stands for an added group's central atom, A for one of the face's own atoms other than C, N, O or a chalcogen, and Hal for a halogen. A mean is over r²SCAN+rVV10's modes of that motion, by our code's assignment, whatever their phase or intensity, so neither it nor a highest mode need be where a member's band peaks. The other methods' modes are matched to those. Anharmonicity, which these values lack, lowers a stretch of H by about 4%, or more if it's hydrogen-bonded. Against 27 measured bands of groups on oxides and nitrides, mostly as powders or films, r²SCAN+rVV10's wavenumbers (with anharmonicity for stretches of H, and otherwise harmonic) are a median 1.5% off, or 27 cm⁻¹, with 11 too high. 25 are within 6%, and the worst is 9% off. Of 24 differences of 20 cm⁻¹ or more between like bands, 19 have the right sign, and their median error is 60%. 2 more measured bands couldn't be matched with a calculated one. 1 hadn't finished, and couldn't turn the verdict. That missed our marks, which were a median of 2.5%, nine in ten within 6%, four signs in five, and differences to 50%."], "members": [{"member": "Me", "r²SCAN+rVV10": 1469.0, "rev-vdW-DF2": 1426.0, "PBEsol": 1401.0}, {"member": "MeCp", "r²SCAN+rVV10": 1466.0, "rev-vdW-DF2": 1423.0, "PBEsol": 1402.0}], "agreement": {"margin": 10.0, "all methods": {"on_each_member's_sign": {"agree": 2, "disagree": 0}, "on_each_pair's_order": {"agree": 0, "disagree": 0, "too_close_to_tell": 1}}, "rev-vdW-DF2 against r²SCAN+rVV10": {"on_each_member's_sign": {"agree": 2, "disagree": 0}, "on_each_pair's_order": {"agree": 0, "disagree": 0, "too_close_to_tell": 1}, "mean_difference": -43.0, "mean_absolute_difference_as_percent_of_the_mean_size": 2.9, "mean_absolute_difference_in_changes_between_members_as_percent_of_their_mean_size": null}, "PBEsol against r²SCAN+rVV10": {"on_each_member's_sign": {"agree": 2, "disagree": 0}, "on_each_pair's_order": {"agree": 0, "disagree": 0, "too_close_to_tell": 1}, "mean_difference": -66.0, "mean_absolute_difference_as_percent_of_the_mean_size": 4.5, "mean_absolute_difference_in_changes_between_members_as_percent_of_their_mean_size": null}}}, {"quantity": "the harmonic wavenumber of the mean umbrella of CH₃ on C, after the step, in cm⁻¹", "methods_and_checks": ["Plane-wave PAW DFT on slabs in VASP 6.6.1, with each method's force constants at its own minimum, for the atoms around the named group alone. In the quantity's name, M stands for an added group's central atom, A for one of the face's own atoms other than C, N, O or a chalcogen, and Hal for a halogen. A mean is over r²SCAN+rVV10's modes of that motion, by our code's assignment, whatever their phase or intensity, so neither it nor a highest mode need be where a member's band peaks. The other methods' modes are matched to those. Anharmonicity, which these values lack, lowers a stretch of H by about 4%, or more if it's hydrogen-bonded. Against 27 measured bands of groups on oxides and nitrides, mostly as powders or films, r²SCAN+rVV10's wavenumbers (with anharmonicity for stretches of H, and otherwise harmonic) are a median 1.5% off, or 27 cm⁻¹, with 11 too high. 25 are within 6%, and the worst is 9% off. Of 24 differences of 20 cm⁻¹ or more between like bands, 19 have the right sign, and their median error is 60%. 2 more measured bands couldn't be matched with a calculated one. 1 hadn't finished, and couldn't turn the verdict. That missed our marks, which were a median of 2.5%, nine in ten within 6%, four signs in five, and differences to 50%."], "members": [{"member": "Me", "r²SCAN+rVV10": 1402.0, "rev-vdW-DF2": 1368.0, "PBEsol": 1347.0}, {"member": "MeCp", "r²SCAN+rVV10": 1399.0, "rev-vdW-DF2": 1364.0, "PBEsol": 1340.0}, {"member": "OMe", "r²SCAN+rVV10": 1399.0, "rev-vdW-DF2": 1366.0, "PBEsol": 1342.0}], "agreement": {"margin": 10.0, "all methods": {"on_each_member's_sign": {"agree": 3, "disagree": 0}, "on_each_pair's_order": {"agree": 0, "disagree": 0, "too_close_to_tell": 3}}, "rev-vdW-DF2 against r²SCAN+rVV10": {"on_each_member's_sign": {"agree": 3, "disagree": 0}, "on_each_pair's_order": {"agree": 0, "disagree": 0, "too_close_to_tell": 3}, "mean_difference": -34.0, "mean_absolute_difference_as_percent_of_the_mean_size": 2.4, "mean_absolute_difference_in_changes_between_members_as_percent_of_their_mean_size": null}, "PBEsol against r²SCAN+rVV10": {"on_each_member's_sign": {"agree": 3, "disagree": 0}, "on_each_pair's_order": {"agree": 0, "disagree": 0, "too_close_to_tell": 3}, "mean_difference": -57.0, "mean_absolute_difference_as_percent_of_the_mean_size": 4.1, "mean_absolute_difference_in_changes_between_members_as_percent_of_their_mean_size": null}}}, {"quantity": "the harmonic wavenumber of the mean C–H stretch of CH₃ on M, after the step, in cm⁻¹", "methods_and_checks": ["Plane-wave PAW DFT on slabs in VASP 6.6.1, with each method's force constants at its own minimum, for the atoms around the named group alone. In the quantity's name, M stands for an added group's central atom, A for one of the face's own atoms other than C, N, O or a chalcogen, and Hal for a halogen. A mean is over r²SCAN+rVV10's modes of that motion, by our code's assignment, whatever their phase or intensity, so neither it nor a highest mode need be where a member's band peaks. The other methods' modes are matched to those. Anharmonicity, which these values lack, lowers a stretch of H by about 4%, or more if it's hydrogen-bonded. Against 27 measured bands of groups on oxides and nitrides, mostly as powders or films, r²SCAN+rVV10's wavenumbers (with anharmonicity for stretches of H, and otherwise harmonic) are a median 1.5% off, or 27 cm⁻¹, with 11 too high. 25 are within 6%, and the worst is 9% off. Of 24 differences of 20 cm⁻¹ or more between like bands, 19 have the right sign, and their median error is 60%. 2 more measured bands couldn't be matched with a calculated one. 1 hadn't finished, and couldn't turn the verdict. That missed our marks, which were a median of 2.5%, nine in ten within 6%, four signs in five, and differences to 50%."], "members": [{"member": "MeCp", "note": "Here it's the mean C–H stretch of CH₃ on Hf.", "r²SCAN+rVV10": 3043.0, "rev-vdW-DF2": 2956.0, "PBEsol": 2977.0}, {"member": "OMe", "note": "Here it's the mean C–H stretch of CH₃ on Hf.", "r²SCAN+rVV10": 3039.0, "rev-vdW-DF2": 2959.0, "PBEsol": 2980.0}], "agreement": {"margin": 10.0, "all methods": {"on_each_member's_sign": {"agree": 2, "disagree": 0}, "on_each_pair's_order": {"agree": 0, "disagree": 0, "too_close_to_tell": 1}}, "rev-vdW-DF2 against r²SCAN+rVV10": {"on_each_member's_sign": {"agree": 2, "disagree": 0}, "on_each_pair's_order": {"agree": 0, "disagree": 0, "too_close_to_tell": 1}, "mean_difference": -83.5, "mean_absolute_difference_as_percent_of_the_mean_size": 2.7, "mean_absolute_difference_in_changes_between_members_as_percent_of_their_mean_size": null}, "PBEsol against r²SCAN+rVV10": {"on_each_member's_sign": {"agree": 2, "disagree": 0}, "on_each_pair's_order": {"agree": 0, "disagree": 0, "too_close_to_tell": 1}, "mean_difference": -62.5, "mean_absolute_difference_as_percent_of_the_mean_size": 2.1, "mean_absolute_difference_in_changes_between_members_as_percent_of_their_mean_size": null}}}, {"quantity": "the harmonic wavenumber of the mean umbrella of CH₃ on M, after the step, in cm⁻¹", "methods_and_checks": ["Plane-wave PAW DFT on slabs in VASP 6.6.1, with each method's force constants at its own minimum, for the atoms around the named group alone. In the quantity's name, M stands for an added group's central atom, A for one of the face's own atoms other than C, N, O or a chalcogen, and Hal for a halogen. A mean is over r²SCAN+rVV10's modes of that motion, by our code's assignment, whatever their phase or intensity, so neither it nor a highest mode need be where a member's band peaks. The other methods' modes are matched to those. Anharmonicity, which these values lack, lowers a stretch of H by about 4%, or more if it's hydrogen-bonded. Against 27 measured bands of groups on oxides and nitrides, mostly as powders or films, r²SCAN+rVV10's wavenumbers (with anharmonicity for stretches of H, and otherwise harmonic) are a median 1.5% off, or 27 cm⁻¹, with 11 too high. 25 are within 6%, and the worst is 9% off. Of 24 differences of 20 cm⁻¹ or more between like bands, 19 have the right sign, and their median error is 60%. 2 more measured bands couldn't be matched with a calculated one. 1 hadn't finished, and couldn't turn the verdict. That missed our marks, which were a median of 2.5%, nine in ten within 6%, four signs in five, and differences to 50%."], "members": [{"member": "MeCp", "note": "Here it's the mean umbrella of CH₃ on Hf.", "r²SCAN+rVV10": 1165.0, "rev-vdW-DF2": 1142.0, "PBEsol": 1121.0}, {"member": "OMe", "note": "Here it's the mean umbrella of CH₃ on Hf.", "r²SCAN+rVV10": 1145.0, "rev-vdW-DF2": 1116.0, "PBEsol": 1082.0}], "agreement": {"margin": 10.0, "all methods": {"on_each_member's_sign": {"agree": 2, "disagree": 0}, "on_each_pair's_order": {"agree": 1, "disagree": 0}}, "rev-vdW-DF2 against r²SCAN+rVV10": {"on_each_member's_sign": {"agree": 2, "disagree": 0}, "on_each_pair's_order": {"agree": 1, "disagree": 0}, "mean_difference": -26.0, "mean_absolute_difference_as_percent_of_the_mean_size": 2.3, "mean_absolute_difference_in_changes_between_members_as_percent_of_their_mean_size": 30.0}, "PBEsol against r²SCAN+rVV10": {"on_each_member's_sign": {"agree": 2, "disagree": 0}, "on_each_pair's_order": {"agree": 1, "disagree": 0}, "mean_difference": -53.5, "mean_absolute_difference_as_percent_of_the_mean_size": 4.6, "mean_absolute_difference_in_changes_between_members_as_percent_of_their_mean_size": 95.0}}}, {"quantity": "the harmonic wavenumber of the highest heavy-atom stretch of O on A and M, after the step, in cm⁻¹", "methods_and_checks": ["Plane-wave PAW DFT on slabs in VASP 6.6.1, with each method's force constants at its own minimum, for the atoms around the named group alone. In the quantity's name, M stands for an added group's central atom, A for one of the face's own atoms other than C, N, O or a chalcogen, and Hal for a halogen. A mean is over r²SCAN+rVV10's modes of that motion, by our code's assignment, whatever their phase or intensity, so neither it nor a highest mode need be where a member's band peaks. The other methods' modes are matched to those. Anharmonicity, which these values lack, lowers a stretch of H by about 4%, or more if it's hydrogen-bonded. Against 27 measured bands of groups on oxides and nitrides, mostly as powders or films, r²SCAN+rVV10's wavenumbers (with anharmonicity for stretches of H, and otherwise harmonic) are a median 1.5% off, or 27 cm⁻¹, with 11 too high. 25 are within 6%, and the worst is 9% off. Of 24 differences of 20 cm⁻¹ or more between like bands, 19 have the right sign, and their median error is 60%. 2 more measured bands couldn't be matched with a calculated one. 1 hadn't finished, and couldn't turn the verdict. That missed our marks, which were a median of 2.5%, nine in ten within 6%, four signs in five, and differences to 50%."], "members": [{"member": "MeCp", "note": "Here it's the highest heavy-atom stretch of O on Hf and Si.", "r²SCAN+rVV10": 1067.0, "rev-vdW-DF2": 1032.0, "PBEsol": 1043.0}, {"member": "OMe", "note": "Here it's the highest heavy-atom stretch of O on Hf and Si.", "r²SCAN+rVV10": 1033.0, "rev-vdW-DF2": 997.0, "PBEsol": 1008.0}], "agreement": {"margin": 10.0, "all methods": {"on_each_member's_sign": {"agree": 2, "disagree": 0}, "on_each_pair's_order": {"agree": 1, "disagree": 0}}, "rev-vdW-DF2 against r²SCAN+rVV10": {"on_each_member's_sign": {"agree": 2, "disagree": 0}, "on_each_pair's_order": {"agree": 1, "disagree": 0}, "mean_difference": -35.5, "mean_absolute_difference_as_percent_of_the_mean_size": 3.4, "mean_absolute_difference_in_changes_between_members_as_percent_of_their_mean_size": 2.9}, "PBEsol against r²SCAN+rVV10": {"on_each_member's_sign": {"agree": 2, "disagree": 0}, "on_each_pair's_order": {"agree": 1, "disagree": 0}, "mean_difference": -24.5, "mean_absolute_difference_as_percent_of_the_mean_size": 2.3, "mean_absolute_difference_in_changes_between_members_as_percent_of_their_mean_size": 2.9}}}]}